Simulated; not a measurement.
{"material": "amorphous Lu₀.₇Si₀.₃O₁.₆₅ on GaN", "family": "amorphous insulators on GaN and silicon carbide", "design": {"channel": "GaN", "host": "Lu", "guest": "Si", "share": 0.3, "nitrogen": 0}, "what": "one cell of amorphous Lu₀.₇Si₀.₃O₁.₆₅", "formula": "Lu28O66Si12", "method": "Quenched from the melt with the learned potential PET-MAD, which also gave the vibrations, and relaxed with its cell in r²SCAN (our DFT code). The gap with vibrations is from one snapshot, so its difference from the gap at rest is noisy. A gap is at Γ. It passes over one filled level for every 20 anions, and up to as many empty ones that are spread over fewer than ten atoms. The optical permittivity is from r²SCAN in VASP.", "check_against_measurements": {"summary": "Barriers for holes were compared with 18 photoemission values from three groups, mostly of simple oxides on GaN. A change of insulator within one group's values was 0.63 eV off, against 1.03 eV for predicting no change, but among the metal oxides alone it was hardly better than predicting no change. Barriers for electrons failed the same check (1.6 eV off, no better than no change), and oxynitrides, the interface's own dipole and the other properties are unchecked.", "properties": {"barrier for holes": {"bar": "missed, with an error in a change of 0.63 eV, where 0.5 was allowed and predicting no change gives 1.03", "least_change_taken_as_resolved": "0.65 eV"}}, "failed": {"barrier for electrons": "an error in a change of 1.63 eV, against a bar of 0.50 and 1.60 for predicting no change"}}, "known_limit": "Against 12 measured cases on GaN and SiC, ten of this method's conduction edges were within about 0.8 eV, as often high as low. MgO's was about 3 eV too low, and that of an oxide of Al and Ti 1.5 eV too high. So a change in the barrier for electrons between insulators was no better than predicting none.", "caveats": ["By our own rule, a cell is partly crystallised if its cations' strongest Bragg peak is over half a perfect crystal's. Glassy ones have 0.15 to 0.4 of it, and some lie between.", "The hybrid's gaps of these glasses can miss those of real films by about 2 eV either way. Silica's is 9.9 eV against a measured 8.9 (Afanas'ev and Stesmans, 2000), and MgO's barriers on GaN are 2.3 eV for holes and 0.1 for electrons, against a measured 1.2 and 2.8 (Supardan and colleagues, 2019)."], "quench_ps": 13.8, "partly_crystallised": false, "density_g_cm3": 7.013, "optical_permittivity_zz": 3.09, "gap_ev": {"r2scan": 4.365, "hse06": 5.536, "dielectric_dependent_pbe0": 6.982, "dielectric_dependent_pbe0_with_vibrations": 6.739}, "cations": {"Lu": {"anions_around": 6.214, "median_bond_angstrom": 2.247}, "Si": {"anions_around": 4.0, "median_bond_angstrom": 1.633}}, "largest_force_left_ev_angstrom": 0.065, "structure_from_learned_potential": {"lattice_angstrom": [[11.352, 0.0, 0.0], [0.0, 11.352, 0.0], [0.0, 0.0, 11.352]], "sites_fractional": [["O", 0.6439, 0.7432, 0.6672], ["O", 0.6867, 0.3713, 0.9696], ["O", 0.9252, 0.7911, 0.4399], ["O", 0.4952, 0.2023, 0.0009], ["O", 0.7637, 0.3117, 0.748], ["O", 0.1334, 0.9499, 0.4775], ["Lu", 0.4906, 0.7927, 0.7655], ["Lu", 0.3204, 0.1742, 0.4255], ["Lu", 0.8356, 0.6674, 0.3371], ["Lu", 0.8611, 0.1227, 0.7463], ["Lu", 0.299, 0.6061, 0.5919], ["Lu", 0.3161, 0.9714, 0.2038], ["Lu", 0.7516, 0.2047, 0.0645], ["O", 0.6605, 0.9336, 0.3943], ["O", 0.2612, 0.1643, 0.2392], ["O", 0.1238, 0.511, 0.6239], ["Lu", 0.227, 0.9033, 0.6395], ["O", 0.1237, 0.2444, 0.0342], ["O", 0.2447, 0.804, 0.2652], ["Lu", 0.8273, 0.4513, 0.8724], ["O", 0.8337, 0.5608, 0.0263], ["O", 0.3632, 0.9619, 0.786], ["Si", 0.2594, 0.5198, 0.1027], ["Lu", 0.4638, 0.0259, 0.9523], ["O", 0.9502, 0.0548, 0.5891], ["O", 0.6934, 0.7095, 0.1954], ["O", 0.6738, 0.3262, 0.2044], ["O", 0.2914, 0.0481, 0.0302], ["O", 0.5315, 0.5481, 0.2324], ["Si", 0.7664, 0.2938, 0.6045], ["Si", 0.3559, 0.1064, 0.7394], ["Lu", 0.6762, 0.4963, 0.1143], ["O", 0.2726, 0.1731, 0.8359], ["Lu", 0.8233, 0.3749, 0.3749], ["O", 0.9132, 0.1136, 0.1256], ["O", 0.227, 0.5747, 0.2324], ["O", 0.3866, 0.7927, 0.5998], ["O", 0.265, 0.3672, 0.4348], ["Lu", 0.3176, 0.2413, 0.0488], ["O", 0.3448, 0.5982, 0.0213], ["O", 0.1295, 0.7428, 0.687], ["O", 0.773, 0.7501, 0.8766], ["Si", 0.5832, 0.6694, 0.2855], ["Lu", 0.9764, 0.4956, 0.1499], ["O", 0.4873, 0.1561, 0.7527], ["Si", 0.6184, 0.2189, 0.2847], ["O", 0.8917, 0.8846, 0.1981], ["Lu", 0.6395, 0.9142, 0.1956], ["O", 0.1381, 0.497, 0.0338], ["O", 0.7203, 0.1089, 0.9026], ["Lu", 0.557, 0.2959, 0.8525], ["O", 0.0958, 0.9889, 0.1797], ["O", 0.1196, 0.1839, 0.4568], ["Si", 0.2538, 0.6781, 0.3298], ["O", 0.6474, 0.6461, 0.4131], ["O", 0.304, 0.6015, 0.7941], ["O", 0.7412, 0.5559, 0.7409], ["O", 0.6353, 0.1081, 0.1943], ["O", 0.9624, 0.0551, 0.3652], ["O", 0.0135, 0.69, 0.914], ["Lu", 0.0521, 0.8456, 0.3183], ["O", 0.5021, 0.7844, 0.2895], ["O", 0.8251, 0.9497, 0.7937], ["O", 0.3646, 0.622, 0.4008], ["O", 0.6916, 0.3888, 0.5289], ["O", 0.4558, 0.5179, 0.6047], ["Lu", 0.7915, 0.0451, 0.458], ["Lu", 0.1203, 0.5684, 0.8265], ["Lu", 0.1379, 0.0612, 0.9194], ["Si", 0.7237, 0.9593, 0.8962], ["O", 0.7286, 0.2011, 0.3766], ["O", 0.4778, 0.9349, 0.1101], ["Lu", 0.9851, 0.8331, 0.7988], ["Si", 0.9622, 0.9796, 0.1183], ["O", 0.3069, 0.0936, 0.6064], ["Lu", 0.6244, 0.5578, 0.5819], ["O", 0.4914, 0.2604, 0.3397], ["Lu", 0.4939, 0.8724, 0.4506], ["O", 0.7441, 0.9189, 0.0315], ["O", 0.9766, 0.6754, 0.206], ["O", 0.9888, 0.9277, 0.9866], ["Lu", 0.07, 0.1806, 0.2398], ["Si", 0.7586, 0.6998, 0.7462], ["O", 0.7321, 0.153, 0.6032], ["Lu", 0.8731, 0.747, 0.0426], ["O", 0.8817, 0.7241, 0.6781], ["O", 0.425, 0.4203, 0.8929], ["O", 0.1086, 0.9685, 0.7669], ["O", 0.901, 0.3045, 0.5497], ["O", 0.5149, 0.6451, 0.8738], ["O", 0.3932, 0.0026, 0.378], ["O", 0.8082, 0.5018, 0.2445], ["Si", 0.0455, 0.063, 0.484], ["O", 0.329, 0.4022, 0.1485], ["O", 0.9094, 0.3337, 0.0342], ["O", 0.0022, 0.351, 0.2969], ["Lu", 0.3951, 0.4381, 0.3258], ["Lu", 0.079, 0.3804, 0.4877], ["Lu", 0.0097, 0.663, 0.5548], ["O", 0.9891, 0.1793, 0.8702], ["O", 0.9214, 0.5307, 0.4507], ["O", 0.1527, 0.6867, 0.43], ["Si", 0.4033, 0.5609, 0.8921], ["O", 0.0193, 0.4051, 0.8541], ["O", 0.5929, 0.9209, 0.8538], ["Si", 0.0188, 0.2954, 0.9486]]}, "structure_after_r2scan": {"lattice_angstrom": [[11.296, -0.026, 0.228], [-0.026, 11.725, -0.315], [0.228, -0.315, 11.261]], "sites_fractional": [["O", 0.6734, 0.7318, 0.6571], ["O", 0.702, 0.3582, 0.9873], ["O", 0.9043, 0.794, 0.4666], ["O", 0.4579, 0.216, 0.994], ["O", 0.7538, 0.2982, 0.75], ["O", 0.1377, 0.9331, 0.5242], ["Lu", 0.516, 0.8108, 0.7282], ["Lu", 0.3467, 0.1693, 0.4023], ["Lu", 0.8199, 0.676, 0.3488], ["Lu", 0.8494, 0.1199, 0.7621], ["Lu", 0.3092, 0.5967, 0.5896], ["Lu", 0.279, 0.9701, 0.1691], ["Lu", 0.7912, 0.215, 0.067], ["O", 0.6138, 0.9395, 0.3945], ["O", 0.2413, 0.1583, 0.2356], ["O", 0.122, 0.5076, 0.6046], ["Lu", 0.2248, 0.8691, 0.6703], ["O", 0.1549, 0.2733, 0.9604], ["O", 0.2451, 0.8197, 0.3004], ["Lu", 0.816, 0.4496, 0.8672], ["O", 0.82, 0.5705, 0.0182], ["O", 0.3809, 0.9604, 0.7518], ["Si", 0.2703, 0.5249, 0.0879], ["Lu", 0.442, 0.0414, 0.9284], ["O", 0.0192, 0.0903, 0.6702], ["O", 0.6905, 0.6969, 0.1963], ["O", 0.7148, 0.3298, 0.2301], ["O", 0.2598, 0.0685, 0.9975], ["O", 0.5362, 0.5415, 0.2363], ["Si", 0.7756, 0.2792, 0.6026], ["Si", 0.3877, 0.0864, 0.6853], ["Lu", 0.7015, 0.4877, 0.1377], ["O", 0.2608, 0.1435, 0.7205], ["Lu", 0.8461, 0.3867, 0.3825], ["O", 0.9308, 0.12, 0.1494], ["O", 0.2077, 0.62, 0.1846], ["O", 0.3841, 0.7779, 0.5873], ["O", 0.2834, 0.3434, 0.4406], ["Lu", 0.294, 0.2477, 0.0787], ["O", 0.3752, 0.5748, 0.0033], ["O", 0.1466, 0.7112, 0.6927], ["O", 0.76, 0.7505, 0.8845], ["Si", 0.5729, 0.6707, 0.2831], ["Lu", 0.993, 0.5657, 0.1049], ["O", 0.4948, 0.1524, 0.7489], ["Si", 0.6393, 0.2228, 0.2872], ["O", 0.8504, 0.9356, 0.2541], ["Lu", 0.5777, 0.9482, 0.1965], ["O", 0.1579, 0.4985, 0.0053], ["O", 0.7119, 0.1118, 0.9228], ["Lu", 0.5706, 0.2859, 0.862], ["O", 0.0782, 0.9733, 0.2072], ["O", 0.1534, 0.1555, 0.4782], ["Si", 0.2278, 0.6825, 0.3166], ["O", 0.6326, 0.6581, 0.4116], ["O", 0.3048, 0.539, 0.7778], ["O", 0.7429, 0.5528, 0.7432], ["O", 0.6382, 0.1267, 0.1777], ["O", 0.9729, 0.0426, 0.4323], ["O", 0.018, 0.6729, 0.9418], ["Lu", 0.0357, 0.8507, 0.3493], ["O", 0.4862, 0.7762, 0.2738], ["O", 0.8321, 0.9522, 0.8231], ["O", 0.3196, 0.6095, 0.3876], ["O", 0.6957, 0.3663, 0.5324], ["O", 0.4688, 0.5106, 0.5316], ["Lu", 0.7753, 0.0187, 0.4314], ["Lu", 0.1206, 0.5616, 0.8178], ["Lu", 0.1393, 0.1032, 0.8558], ["Si", 0.713, 0.9671, 0.912], ["O", 0.74, 0.1833, 0.375], ["O", 0.4418, 0.9392, 0.0733], ["Lu", 0.98, 0.8231, 0.851], ["Si", 0.9438, 0.9805, 0.1523], ["O", 0.3995, 0.0544, 0.5431], ["Lu", 0.6493, 0.5484, 0.5665], ["O", 0.5081, 0.2651, 0.3372], ["Lu", 0.4359, 0.8868, 0.4282], ["O", 0.7058, 0.9199, 0.0451], ["O", 0.9489, 0.7242, 0.2059], ["O", 0.9429, 0.9049, 0.0297], ["Lu", 0.0592, 0.1599, 0.2948], ["Si", 0.7668, 0.6911, 0.7533], ["O", 0.7638, 0.1373, 0.5956], ["Lu", 0.814, 0.7611, 0.0657], ["O", 0.9043, 0.7115, 0.7109], ["O", 0.5054, 0.4476, 0.8443], ["O", 0.1236, 0.9282, 0.8198], ["O", 0.9115, 0.311, 0.5624], ["O", 0.4781, 0.6744, 0.8227], ["O", 0.4036, 0.0112, 0.3023], ["O", 0.8519, 0.5128, 0.2479], ["Si", 0.0702, 0.056, 0.5376], ["O", 0.3149, 0.4195, 0.1627], ["O", 0.941, 0.3645, 0.0586], ["O", 0.0235, 0.3299, 0.3498], ["Lu", 0.4145, 0.4433, 0.3569], ["Lu", 0.1063, 0.3431, 0.5181], ["Lu", 0.0002, 0.6489, 0.5568], ["O", 0.9554, 0.1984, 0.8998], ["O", 0.8475, 0.553, 0.486], ["O", 0.1042, 0.6799, 0.3959], ["Si", 0.4198, 0.5562, 0.8619], ["O", 0.0052, 0.4099, 0.8399], ["O", 0.5927, 0.9358, 0.8451], ["Si", 0.0226, 0.3193, 0.9453]]}, "run_times": ["r²SCAN and HSE06 on the channel's crystal in our DFT code (4 atoms): 11 s on 16 vCPUs (Intel Xeon).", "melt, quench and vibrations of the glass with PET-MAD, 6 runs (106 atoms): 915 to 2,769 s each on 4 vCPUs (AMD EPYC, Intel Xeon).", "r²SCAN relaxation of the glass in our DFT code, 6 runs (106 atoms): 252 to 762 s each on 16 vCPUs (AMD EPYC, Intel Xeon).", "levels of the glass in our DFT code, once with HSE06 and twice with dielectric-dependent PBE0, 6 runs (106 atoms): 599 to 794 s each on 16 vCPUs (Intel Xeon).", "melt and quench of the insulator on the channel with PET-MAD, 10 runs (283 atoms): 1,210 to 1,611 s each on 16 vCPUs (AMD EPYC).", "r²SCAN relaxation of the stack in our DFT code, 10 runs (373 atoms): 487 to 1,482 s each on 16 vCPUs (AMD EPYC, Intel Xeon)."]}